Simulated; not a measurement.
{"formula": "RbNaZrTe3", "space_group": "C2/c", "property": "Bader charges", "method": {"name": "r²SCAN+rVV10, with Bader's analysis of the density", "program": "our DFT code", "known_error": "In our tests on over 100 crystals, our DFT code's and VASP's mean charges of an element differed by 0.01 e in the median, and by about 0.3 e at most, in perchlorates, where our DFT code's match a calculation with all the electrons."}, "notes": ["A Bader charge is not an oxidation state: in a salt it's usually smaller, and in an alloy it also counts how the atoms share the space.", "Our own script averages the atoms' charges, and gives any maximum of the density on a bond between two like atoms of a non-metal or metalloid to those atoms.", "The values leave out spin–orbit coupling.", "The remaining notes are on the crystal's structure and ground state.", "Without spin–orbit coupling, a narrow gap in r²SCAN+rVV10 of a compound of Sb, Te, Hg or Tl can be too wide as well as too narrow."], "values": {"mean_charges_e": {"Rb": 0.82, "Na": 0.84, "Zr": 1.79, "Te": -1.15}, "mean_basin_volumes_Å3": {"Rb": 31.4, "Na": 10.5, "Zr": 16.8, "Te": 54.3}}, "structure": {"cell": {"a": 7.776, "b": 15.55, "c": 7.572, "beta": 104.45}, "sites": [["Rb", "4e", 0, 0.2504, 0.25], ["Na", "4e", 0, 0.5799, 0.25], ["Zr", "4e", 0, 0.9474, 0.25], ["Te", "4e", 0, 0.773, 0.25], ["Te", "8f", 0.2407, 0.0482, 0.5075]], "relaxed_in": "r²SCAN+rVV10", "starting_structure": "a calculated one, made by putting other elements into a structure from the Materials Project or the Crystallography Open Database and relaxing it with the learned potential PET-OMat"}, "ground_state": {"method": "r²SCAN+rVV10", "program": "our DFT code", "energy_above_hull_meV_per_atom": 43, "magnetic_order": "none"}, "run_times": {"this_property": ["Our DFT code, r²SCAN+rVV10 single point with Bader charges (12 atoms, 96 k-points): 21 s on 16 vCPUs (Intel Xeon)."]}}